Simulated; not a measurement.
{"formula": "Fe7Ni2", "space_group": "P-3m1", "property": "electric field gradients and quadrupole couplings", "method": {"name": "r²SCAN", "program": "our DFT code", "known_error": "In our tests on 74 crystals, none a known magnet or with a U, 83 quadrupole couplings lay typically 10% from the measured ones, but small ones can be far off, and in four salts with nearly degenerate d orbitals Fe's Mössbauer splittings were mostly 1.6 to 3 times too large."}, "notes": ["The gradients are for atoms at rest. Vzz is the tensor's principal value of largest size. A coupling is the size of eQVzz/h, for the isotope's tabulated quadrupole moment Q (Stone, IAEA, INDC(NDS)-0833, 2021). A site's number counts its element's sites in the structure's order.", "The gradient at Ni is less sure than the known error says. In our repeats of gradients over 0.3 × 10²¹ V/m² that passed our other checks, our DFT code's and VASP's sizes differed by over a quarter at 17 of 48 sites of Ni and 12 of 44 of Ir, against 4% of all others.", "The gradients are those of the magnetic state, whose order, uneven filling of the orbitals or slight distortion can give a site a gradient or an asymmetry that the structure's symmetry forbids. Where it makes a site's atoms differ, the largest is given. An NQR line leaves out the hyperfine field of that order, which would split it.", "The remaining notes are on the crystal's structure and ground state.", "r²SCAN puts the magnetic metals Cr, Fe and Co too low in energy beside many of their compounds, so one that has been made can seem unstable, most of all where that element is among its competing phases.", "r²SCAN can give a metal moments that are too large, or that the real one lacks, and can choose the wrong order."], "caution": "Some of these results are doubtful; see the notes after them.", "values": {"sites": {"Fe1": {"Vzz_1e21_V_per_m2": 0.37, "asymmetry": 0.0}, "Fe2": {"Vzz_1e21_V_per_m2": -1.26, "asymmetry": 0.0}, "Fe3": {"Vzz_1e21_V_per_m2": -1.21, "asymmetry": 0.0}, "Fe4": {"Vzz_1e21_V_per_m2": 1.6, "asymmetry": 0.0}, "Ni": {"Vzz_1e21_V_per_m2": -0.32, "asymmetry": 0.0, "Vzz_axis": "along c (towards a neighbouring Fe)", "isotope": "61Ni", "quadrupole_coupling_size_MHz": 1.25, "highest_NQR_line_MHz": 0.626}}}, "structure": {"cell": {"a": 4.035, "c": 7.409}, "sites": [["Fe", "1a", 0, 0, 0], ["Fe", "2c", 0, 0, 0.3336], ["Fe", "2d", "1/3", "2/3", 0.1104], ["Fe", "2d", "1/3", "2/3", 0.4446], ["Ni", "2d", "1/3", "2/3", 0.7794]], "relaxed_in": "r²SCAN", "starting_structure": "a calculated one from the Open Quantum Materials Database"}, "ground_state": {"method": "r²SCAN", "program": "our DFT code", "energy_above_hull_meV_per_atom": 24, "magnetic_order": "ferromagnetic"}, "notes_on_the_results": {"notes": ["At Ni, a coarser mesh of k-points changes the gradient by 7%.", "By Löwdin's projections, Ni's d orbitals hold 8.71 electrons, and dxy + dx²−y² − (dxz + dyz)/2 − dz² is −0.01, with z along the axis of Vzz. These counts move charge from anions to cations, so they compare only between sites with like neighbours, and to about 0.03 electron. A positive imbalance makes Vzz more positive, but uneven p orbitals, which aren't counted, often outweigh it.", "At Fe1, Fe2, Fe3 and Fe4, a coarser mesh of k-points may change the gradient by up to a quarter, or by 0.04 × 10²¹ V/m² where it is small."]}, "run_times": {"this_property": ["Our DFT code, r²SCAN single point with electric field gradients, 2 runs (9 atoms, spin-polarised): 59 s (2,187 k-points) and 77 s (4,400 k-points) on 16 vCPUs (AMD EPYC).", "Our DFT code, r²SCAN single point (9 atoms, 1,029 k-points, spin-polarised): 36 s on 16 vCPUs (AMD EPYC).", "Together these used 46 vCPU-minutes."]}}